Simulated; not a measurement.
{"formula": "MgAg12In3", "space_group": "P4/mmm", "property": "plasma frequency and Fermi velocity", "method": {"name": "r²SCAN", "program": "The DFT code and BoltzTraP2 26.3.1", "known_error": "In our tests on 28 metals, its plasma frequencies missed the measured ones by 13% in the median and were mostly too high, most of all in the magnets Fe and FeSn, at 1.7 and 2.6 times the measured."}, "notes": ["BoltzTraP2 interpolated the bands from 3036 irreducible k-points. The sums over the Fermi surface are at 300 K, without spin–orbit coupling. The plasma frequency is Drude's, unscreened. All electrons are taken to have one mean free path λ, which isn't calculated. Correlations that make electrons heavier are left out."], "structure": {"cell": {"a": 4.2, "c": 16.438}, "sites": [["Mg", "1a", 0, 0, 0], ["Ag", "1c", 0.5, 0.5, 0], ["Ag", "1d", 0.5, 0.5, 0.5], ["Ag", "2h", 0.5, 0.5, 0.2478], ["Ag", "4i", 0, 0.5, 0.1214], ["Ag", "4i", 0, 0.5, 0.3736], ["In", "1b", 0, 0, 0.5], ["In", "2g", 0, 0, 0.2469]], "relaxed_in": "r²SCAN", "starting_structure": "a calculated one from the Alexandria database"}, "values": {"plasma_frequency_eV": 7.42, "rms_fermi_velocity_1e5_m_per_s": 11.6, "resistivity_times_mean_free_path_1e-16_ohm_m2": 10.9, "lowest_plasma_frequency_eV": 7.05, "highest_plasma_frequency_eV": 7.59, "resistivity_times_mean_free_path_along_best_axis_1e-16_ohm_m2": 10.4, "resistivity_times_mean_free_path_along_worst_axis_1e-16_ohm_m2": 12.1}, "ground_state": {"method": "r²SCAN", "program": "dft", "energy_above_hull_meV_per_atom": 9, "magnetic_order": "none"}, "notes_on_the_results": {"notes": ["The plasma frequency is 7.59 eV in the ab plane and 7.05 along c, with a root mean square of 7.42. On their own k-mesh, these sums have 0.28 states per eV and atom at the Fermi level.", "The resistivity times λ is 10.4 × 10⁻¹⁶ Ω m² in the ab plane and 12.1 along c, with a harmonic mean of 10.9."]}, "run_times": {"this_property": ["r²SCAN single point with band energies, 18 runs (16 atoms, 196 k-points): from 9 s (bands at 40 k-points) to 83 s (bands at 506 k-points) on 16 vCPUs, summing to 12 min.", "BoltzTraP2, band interpolation and Boltzmann transport, 6 runs (16 atoms, 10 bands): from 15 s (40 irreducible k-points) to 1.7 min (3,036 irreducible k-points) on 4 vCPUs (AMD EPYC), summing to 3.5 min.", "Together these used 3.5 vCPU-hours."]}}